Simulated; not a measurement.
{"formula": "Ba4MgSb3O12", "space_group": "Im-3m", "property": "Bader charges", "method": {"name": "r²SCAN, with Bader's analysis of the density", "program": "our DFT code", "known_error": "In our tests on over 100 crystals, our DFT code's and VASP's mean charges of an element differed by 0.01 e in the median, and by about 0.3 e at most, in perchlorates, where our DFT code's match a calculation with all the electrons."}, "notes": ["A Bader charge is not an oxidation state: in a salt it's usually smaller, and in an alloy it also counts how the atoms share the space.", "Our own script averages the atoms' charges, and gives any maximum of the density on a bond between two like atoms of a non-metal or metalloid to those atoms.", "Electrons between the atoms, as in an electride, count as an atom's unless the density has a maximum there.", "The values leave out spin–orbit coupling."], "caution": "The crystal's structure or ground state is in some doubt; see the notes after the results.", "structure": {"cell": {"a": 8.264}, "sites": [["Ba", "8c", 0.25, 0.25, 0.25], ["Mg", "2a", 0, 0, 0], ["Sb", "6b", 0, 0.5, 0.5], ["O", "12d", 0.25, 0, 0.5], ["O", "12e", 0.2602, 0, 0]], "relaxed_in": "r²SCAN", "starting_structure": "a calculated one from the Alexandria database"}, "values": {"mean_charges_e": {"Ba": 1.59, "Mg": 1.77, "Sb": 2.82, "O": -1.38}, "mean_basin_volumes_Å3": {"Ba": 21.7, "Mg": 5.0, "Sb": 9.7, "O": 13.4}}, "ground_state": {"method": "r²SCAN", "program": "our DFT code", "energy_above_hull_meV_per_atom": 41, "magnetic_order": "none"}, "notes_on_the_results": {"notes": ["The remaining notes are on the crystal's structure and ground state.", "The ground state's Fermi level lies about 1.8 eV above a gap of about 1.4 eV, with 1 electron between them for every 20 atoms.", "By the formula's charges, its Sb has a partly filled s shell, so in the real crystal those ions may split into two valences and open a gap. In our tests BaBiO₃, SrBiO₃ and BiO₂ were metals with one Bi site, but had gaps in lower forms with two."]}, "run_times": {"this_property": ["Our DFT code, r²SCAN single point with Bader charges (20 atoms, 7×7×7 k-mesh): 17 s on 4 vCPUs (AMD EPYC)."]}}